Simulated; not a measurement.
{"formula": "Hf3Ga", "space_group": "Pm-3m", "property": "optical response and colour of a metal", "method": {"name": "r²SCAN", "program": "dft", "known_error": "In our tests on 21 metals, its reflectance near 633 nm missed the measured one by 4 percentage points in the median, but by 19 to 28 in copper, TiN and AuAl₂, and in an earlier test by 38 in VN."}, "notes": ["The spectrum is that of independent particles, without local fields or spin–orbit coupling. The free electrons' damping isn't calculated, but taken as 0.1 eV. The transitions between bands are smeared by 0.1 eV, and their lifetimes, which would smooth peaks and dips, are left out.", "A reflectance is a flat surface's at normal incidence, and the colour is that of its mirror reflection in daylight. They and ε are means over polarisations. The film is free-standing and has that mean ε, and the sunlight is AM1.5G. The sphere is far smaller than the wavelength, and a value for a range is a mean over photon energy. The dip is the lowest clear local minimum from 390 to 750 nm, and its place is only rough.", "The lowest plasmon is taken as the first energy at which ε₁ rises through zero with an ε₂ under 2, or under 5 if that zero is sharp. The strongest peak of energy loss can lie far higher. Over 8 eV ε₁ often grazes zero, so the plasmon can be many eV wide, and another zero could have counted. Its energy hasn't been tested against measurement."], "values": {"unscreened_plasma_energy_of_free_electrons_eV": 3.94, "lowest_plasmon_eV": 17.47, "interband_onset_eV": null, "reflectance_percent": {"450 nm": 54, "550 nm": 61, "633 nm": 62, "650 nm": 60}, "permittivity_at_633_nm": {"ε1": -1.9, "ε2": 33}, "dip_in_reflectance": {"wavelength_nm": 670, "reflectance_percent": 58}, "interband_ε2": {"0.5 eV": 55, "0.75 eV": 54, "1 eV": 55, "1.25 eV": 42, "1.5 eV": 35, "2 eV": 33, "3 eV": 16, "5 eV": 9.9}, "plasmonic_quality_−ε1/ε2_at_633_nm": 0.06, "colour_CIELAB": {"L*": 82, "a*": 1, "b*": 7, "C*": 7}, "sunlight_absorbed_by_an_opaque_piece_percent": 38, "daylight_through_a_10_nm_film_percent": 19, "absorption_of_a_small_sphere_in_water_um2_per_um3": {"400 to 700 nm": 14, "700 to 1350 nm": 3.9}, "mean_interband_ε2_from_800_to_2500_nm": 49}, "structure": {"cell": {"a": 4.293}, "sites": [["Hf", "3c", 0, 0.5, 0.5], ["Ga", "1a", 0, 0, 0]], "relaxed_in": "r²SCAN", "starting_structure": "a calculated one from the Alexandria database"}, "ground_state": {"method": "r²SCAN", "program": "dft", "energy_above_hull_meV_per_atom": 92, "magnetic_order": "none"}, "notes_on_the_results": {"notes": ["The mean ε₁ first rises through zero at 0.52 eV, but with an ε₂ of 66 that is too damped to count as a plasmon. The lowest zero that is sharp, or has little loss, is the plasmon at 17.47 eV.", "Up to 8 eV, the mean ε₂ of the transitions between bands has local peaks of 56 at 0.6 eV and 9.5 at 6.6 eV. It is already over 1 at 0.3 eV, the lowest energy that is looked at, so no onset is given. A clear window, in which it stays under 1 just above the plasmon, is looked for only where the plasmon lies under 5 eV.", "The absorption of a small sphere of it in water has no strong, clear peak between 0.5 and 5 eV, but rises to 54 μm² per μm³ by 5 eV. The sphere's plasmon needs ε₁ near −3.5 and a small ε₂."]}, "run_times": {"this_property": ["r²SCAN single point with independent-particle optics (4 atoms, 686 k-points, 85 bands, k·p interpolation between the k-points): 42 s on 4 vCPUs (Intel Xeon)."]}}